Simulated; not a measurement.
{"formula": "Sr2Ag3Zn5", "space_group": "Ibam", "property": "optical response and colour of a metal", "method": {"name": "r²SCAN", "program": "dft", "known_error": "In our tests on 21 metals, its reflectance near 633 nm missed the measured one by 4 percentage points in the median, but by 19 to 28 in copper, TiN and AuAl₂, and in an earlier test by 38 in VN."}, "notes": ["The spectrum is that of independent particles, without local fields or spin–orbit coupling. The free electrons' damping isn't calculated, but taken as 0.1 eV. The transitions between bands are smeared by 0.1 eV, and their lifetimes, which would smooth peaks and dips, are left out.", "A reflectance is a flat surface's at normal incidence, and the colour is that of its mirror reflection in daylight. They and ε are means over polarisations. The film is free-standing and has that mean ε, and the sunlight is AM1.5G. The sphere is far smaller than the wavelength, and a value for a range is a mean over photon energy.", "r²SCAN puts the filled d bands of Ag too high, so any transitions from them begin too low, in a true metal by some tenths of an eV.", "The lowest plasmon is taken as the first energy at which ε₁ rises through zero with an ε₂ under 2, or under 5 if that zero is sharp. The strongest peak of energy loss can lie far higher. Over 8 eV ε₁ often grazes zero, so the plasmon can be many eV wide, and another zero could have counted. Its energy hasn't been tested against measurement."], "values": {"unscreened_plasma_energy_of_free_electrons_eV": 4.44, "least_unscreened_plasma_energy_over_polarisations_eV": 3.97, "polarisation_of_plasmon_and_onset": "along c", "lowest_plasmon_eV": 8.84, "interband_onset_eV": null, "reflectance_percent": {"450 nm": 73, "550 nm": 78, "633 nm": 78, "650 nm": 78}, "permittivity_at_633_nm": {"ε1": -17, "ε2": 12}, "interband_ε2": {"0.5 eV": 113, "0.75 eV": 63, "1 eV": 42, "1.25 eV": 31, "1.5 eV": 22, "2 eV": 11, "3 eV": 3.8, "5 eV": 3.6}, "plasmonic_quality_−ε1/ε2_at_633_nm": 1.5, "colour_CIELAB": {"L*": 91, "a*": -1, "b*": 3, "C*": 4}, "sunlight_absorbed_by_an_opaque_piece_percent": 22, "daylight_through_a_10_nm_film_percent": 34, "width_of_hyperbolic_range_eV": 0.0, "absorption_of_a_small_sphere_in_water_um2_per_um3": {"400 to 700 nm": 24, "700 to 1350 nm": 2.9}, "mean_interband_ε2_from_800_to_2500_nm": 48}, "structure": {"cell": {"a": 10.62, "b": 12.822, "c": 6.24}, "sites": [["Sr", "8j", 0.2329, 0.3728, 0], ["Ag", "4a", 0, 0, 0.25], ["Ag", "8j", 0.1071, 0.639, 0], ["Zn", "4b", 0.5, 0, 0.25], ["Zn", "8g", 0, 0.2172, 0.25], ["Zn", "8j", 0.1471, 0.1181, 0]], "relaxed_in": "r²SCAN", "starting_structure": "a calculated one from the Alexandria database"}, "ground_state": {"method": "r²SCAN", "program": "dft", "energy_above_hull_meV_per_atom": 42, "magnetic_order": "none"}, "notes_on_the_results": {"notes": ["The free electrons' plasma energy is 4.44 eV (4.0 along a, 4.2 along b and 5.0 along c). The plasmon is given for light polarised along c, where the crystal conducts best. With the transitions between bands, the lowest plasmon lies at 8.84 eV, where that polarisation's ε₁ rises through zero and ε₂, with the free electrons' part, is 1.4.", "Up to 8 eV, the mean ε₂ of the transitions between bands has a local peak of 3.9 at 5.3 eV. For light polarised along c, the ε₂ of the transitions between bands is already over 1 at 0.3 eV, the lowest energy that is looked at, so no onset is given. A clear window, in which it stays under 1 just above the plasmon, is looked for only where the plasmon lies under 5 eV.", "At 633 nm, depending on the polarisation, it reflects 77% along a, 80% along b and 77% along c, a contrast of 3 points.", "Between 0.5 and 5 eV, a small sphere of it in water absorbs with its most prominent peak at 3.56 eV, where its cross-section for each volume is 125 μm² per μm³ and ε is −3.6 + 2.7i for the polarisation that absorbs most. The sphere's plasmon needs ε₁ near −3.5 and a small ε₂.", "From 4.90 eV to 5.30 eV, ε₁ is negative for one polarisation and positive for another. But to count as hyperbolic it has to be larger in size than ε₂ in both, and no such range is 0.05 eV wide. Within that stretch it comes nearest at 5.08 eV, where ε is −0.41 + 4.5i along a, 0.32 + 3.4i along b and −0.75 + 3.3i along c."]}, "run_times": {"this_property": ["r²SCAN single point with independent-particle optics (20 atoms, 144 k-points, 280 bands, k·p interpolation between the k-points): 79 s on 16 vCPUs (Intel Xeon)."]}}